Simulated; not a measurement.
{"formula": "Mg2NbN3", "space_group": "C2/c", "property": "effective masses", "method": {"name": "r²SCAN without spin–orbit coupling or phonons, as the bare bands' conductivity masses, averaged over each edge's carriers at 300 K", "program": "The DFT code and BoltzTraP2 26.3.1", "known_error": "In our tests against HSE06 with spin–orbit coupling, r²SCAN's mean masses were 8% off for the electrons of 12 semiconductors and 13% off for the holes of nine, which were mostly too light."}, "notes": ["A carrier's mass is the harmonic mean over directions.", "The distance to the next band is the least at one k-point, among the states within 0.1 eV of the edge.", "Coordinates of k are in the reciprocal axes of the conventional cell.", "The remaining notes are on the crystal's structure and ground state.", "The gap in r²SCAN is typically 20 to 30% too narrow, by our tests."], "values": {"electron_mass_mₑ": 0.68, "electron_masses_by_direction_mₑ": {"at 11° from [10−1]": 0.39, "at 20° from [101]": 0.99, "along b": 1.2}, "electron_density_of_states_mass_mₑ": 1.2, "effective_density_of_conduction_states_at_300_K_per_cm3": 3.3e+19, "conduction_bottom_at": "near k = (0.58, 0, −0.29)", "distance_to_the_next_conduction_band_eV": 1.2, "hole_mass_mₑ": 0.72, "hole_masses_by_direction_mₑ": {"along [10−1]": 0.46, "at 23° from the normal to the ab plane": 0.79, "along b": 1.4}, "hole_density_of_states_mass_mₑ": 0.76, "effective_density_of_valence_states_at_300_K_per_cm3": 1.6e+19, "valence_top_at": "Γ", "distance_to_the_next_valence_band_eV": 0.39}, "structure": {"cell": {"a": 9.485, "b": 6.153, "c": 5.7, "beta": 117.83}, "sites": [["Mg", "8f", 0.1649, 0.0806, 0.0772], ["Nb", "4e", 0, 0.4106, 0.25], ["N", "4e", 0, 0.0995, 0.25], ["N", "8f", 0.1563, 0.4303, 0.0736]], "relaxed_in": "r²SCAN", "starting_structure": "a calculated one from the Materials Project"}, "ground_state": {"method": "r²SCAN", "program": "dft", "energy_above_hull_meV_per_atom": 0, "magnetic_order": "none"}, "run_times": {"this_property": ["r²SCAN single point with band energies, 5 runs (12 atoms, 60 k-points): from 6 s (bands at 116 k-points) to 12 s (bands at 320 k-points) on 16 vCPUs (AMD EPYC), summing to 44 s.", "r²SCAN single point with band energies (12 atoms, 60 k-points, bands at 1 k-point): 5 s on 4 vCPUs (AMD EPYC).", "BoltzTraP2, band interpolation and Boltzmann transport (12 atoms, 3 bands, 619 irreducible k-points): 7 s on 4 vCPUs (Intel Xeon).", "Together these used 13 vCPU-minutes."]}}